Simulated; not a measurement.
{"formula": "Li2S", "space_group": "Fm-3m", "property": "relaxed structure and ground state", "method": {"name": "PBE0", "program": "dft", "in_general": "The crystal is relaxed with density functional theory in a plane-wave PAW code, using PBE0, a hybrid functional with a quarter of exact exchange, with spin. DFT starts from a learned potential's guess (PET-MAD or PET-OMat) where that lies near the starting structure, and from the starting structure too where the guess goes far. A few collinear magnetic orders are tried wherever a moment survives, and the relaxation keeps the starting symmetry unless such an order lowers it. All this is at 0 K, for perfectly ordered crystals, without zero-point energy, spin–orbit coupling, a Hubbard U or long-range dispersion forces. Here r²SCAN relaxes each crystal first and searches its magnetic orders. PBE0 then relaxes it again on a coarser k-mesh, and its energy is corrected to the usual mesh by the change that r²SCAN shows between the two. In HSE06, where we tested it, that leaves an error of about 2 meV per atom in an insulator, and up to 20 in a metal. Where both functionals give a crystal no moments and a gap of over 0.15 eV, and r²SCAN shows that the coarser mesh displaces its structure, that is corrected in the same way."}, "values": {"volume_Å3_per_atom": 15.22, "density_g_per_cm3": 1.67, "formation_energy_eV_per_atom": -1.471, "band_gap_eV": 5.02, "least_direct_gap_eV": 6.08, "magnetic_order": "none"}, "structure": {"cell": {"a": 5.674}, "sites": [["Li", "8c", 0.25, 0.25, 0.25], ["S", "4a", 0, 0, 0]], "relaxed_in": "PBE0", "starting_structure": "a measured one from the Crystallography Open Database", "before_relaxation": {"space_group": "Fm-3m", "cell": {"a": 5.723}, "sites": [["Li", "8c", 0.25, 0.25, 0.25], ["S", "4a", 0, 0, 0]]}}, "measured": ["Measured at an unlisted temperature: a = 5.723 Å (Solid State Ionics, Proc. Symp. A2 Int. Conf. Adv. Mater. 1991, 325, 1992; COD 1539542). The relaxed volume is 2.5% smaller."], "notes_on_the_results": {"notes": ["Relaxed Li₂S: space group Fm-3m, 3 atoms in the primitive cell, 15.22 Å³ per atom, 1.67 g/cm³", "Neighbours: Li has 4 S at 2.46 Å [LiS₄ tetrahedron]. S has 8 Li at 2.46 Å [SLi₈ cube]. The shortest Li–Li distance is 2.84 Å.", "Formation energy: −1.471 eV per atom, from bcc Li (space group Im-3m) and orthorhombic S₈ (space group Fddd).", "Magnetism: no moments.", "r²SCAN had relaxed the crystal to 15.35 Å³ per atom.", "Band gap (PBE0): 5.02 eV, indirect, from Γ to X. The least direct gap is 6.08 eV, at Γ. On this structure r²SCAN's gap is 3.87 eV, and its least direct gap is 5.01 eV."]}, "run_times": {"this_calculation": ["r²SCAN single point, 4 runs (3 atoms): from 3 s to 4 s (both of those: 9×9×9 k-mesh) on 4 vCPUs (Intel Xeon), summing to 14 s.", "r²SCAN relaxation (3 atoms, 6×6×6 k-mesh, 4 steps): 3 s on 4 vCPUs (Intel Xeon).", "PBE0 relaxation (3 atoms, 4×4×4 k-mesh, 4 steps): 8 s on 16 vCPUs (AMD EPYC).", "r²SCAN single point with band energies, 2 runs (3 atoms, 6×6×6 k-mesh): 4 s (bands at 52 k-points) and 7 s (bands at 5 k-points) on 4 vCPUs (Intel Xeon).", "PBE0 single point with band energies (3 atoms, 5×5×5 k-mesh, bands at 1 k-point): 3 s on 16 vCPUs (AMD EPYC).", "Together these used 4.8 vCPU-minutes."]}}